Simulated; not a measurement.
{"film": "amorphous In–Ga–Sn oxide (In:Ga:Sn = 1:1:1)", "defect": "one added H", "series": "Added H atoms in amorphous In–Ga–Sn oxide (In:Ga:Sn = 1:1:1), from site to site", "method": "Plane-wave PAW DFT in our DFT code, at the one k-point (¼, ¼, ¼) and at the film's own fixed lattice. r²SCAN found the structures, with the middle of a smooth cutoff at 330 eV in the searches and then at 540 eV. HSE06, DD-PBE0 and HISS are single points at those structures, at 510 eV. DD-PBE0 has 1/ε∞ = 0.269 of exact exchange, by the film's calculated ε∞, and HISS is a double range-separated hybrid. An even number of electrons was relaxed without spin, and then tested for a lower magnetic state in r²SCAN, but in the hybrids only at saddles with a narrow gap. \"HSE06, relaxed\" is no single point, but has each structure converged again in HSE06. At each charge DFT relaxed starting structures about the site, and for a full shell that stayed there a learned potential proposed more. The lowest form at the site was taken, which needn't be the lowest in the cell. Where hops were searched, it then settled, step by step, into any lower minimum that it reaches with its electrons kept, either over less than 0.2 eV or, if that minimum is no hop away, by a way no higher than its lowest hop. Values are for the settled form unless they say otherwise. H was searched throughout one sphere, of radius 3.5 Å about an O, so its forms lie at different places. At +1 it's a hydroxyl. At −1 it was searched as H⁻ on metal, and separately as a hydroxyl beside two electrons that metals trap within 4.2 Å of the H, and a level takes the lower of those in each method unless it says otherwise. That second search mostly began by drawing two metals together as the O between them made way, or by making room for a lone pair on any Sn, Sb or Ge. It had no learned potential, hops or settling, so how fast its form arises is unknown, and charge 0 wasn't started from it. A hop moves an O or H by over 1.5 Å to another site, or changes what an H is bonded to. It keeps any trapped electrons at every minimum and saddle on its way, and in r²SCAN has a barrier back of at least 0.15 eV. Its barrier is r²SCAN's highest saddle over the start, with no zero-point energy or correction for images. Where it has several, those within 0.1 eV of that one were tested too, and some lower ones, as where its prefactor is large. Its rate adds the waiting time over any of them that lengthens the wait by a quarter or more in some method. An untested one may still be the slowest. A rate is along that one way, and counts no time in any minimum but the start. A hop's end may fall further. A single hop may be undone, so these aren't the activation energies of diffusion. Climbing-image nudged elastic bands (NEBs) ran towards the likeliest neighbouring minima. A saddle was sought at each hump, and any that converged was relaxed down both sides, until saddles, or NEBs with no hump, joined the two ends, or a few rounds had run. The lowest hops found are given, with each sort of end in turn. Rates are from harmonic transition-state theory with quantum modes and no thermal expansion, times Skodje and Truhlar's tunnelling factor for a parabolic barrier. A prefactor is one saddle's rate divided by exp(−barrier/kT), so it includes the zero-point energy, which the barrier leaves out. Every method's rate has r²SCAN's prefactor, in which any other mode within 15 cm⁻¹ of zero counts as 15. The modes are the whole cell's, at the lower cutoff. Structures and charges are r²SCAN's. A metal counts as bonded to O and to H within 2.65 and 2.45 Å for In, 2.35 and 2.2 Å for Ga and 2.6 and 2.35 Å for Sn. A bond to O is broken or made if it passes that by 0.15 Å on both sides. Coordinates are in Å from the O, the vacant site, the H or the middle of two H.", "film's_making": "The film is modelled by 6 cubic and periodic cells of 152 atoms, with no surface and no hydrogen of their own. They're fully oxidised (In at +3, Ga at +3, Sn at +4), so no cation dopes them, and they have no carriers. A learned potential cooled each from a melt, at 30 K/ps from 1,900 to 700 K, at no pressure. Its cations began mixed at random, and cells so small can't show whether they would separate. r²SCAN relaxed the cells to zero pressure, though a cube keeps a shear stress, mostly of 1 to 2 GPa, and aged them: it put a vacancy (neutral, and +2) or a proton at each O, or a hydride beside each metal atom, relaxed, undid that and relaxed again, and kept forms that were over 0.04 eV lower with no O–O or metal–metal bond. A wider search can still find lower ones. A sputtered or ALD film isn't made so, and its structure may differ.", "known_errors": "A random sample of defects was repeated, across some tens of amorphous oxides of In or Sn with various other cations. At the same structures, 55 r²SCAN barriers differed in VASP by 0.04 eV (root mean square; 5% of their mean). Against the RPA at the same structures, 227 barriers differed by 14% of their mean in r²SCAN, 8% in HSE06, 7% in DD-PBE0 and 18% in HISS (root mean squares). On average r²SCAN's were 7% lower, and HISS's 7% higher. The following tests are of the same methods in amorphous In–Ga–Zn oxides, and not in this film. At 34 sites r²SCAN's search was repeated with twice the effort and another seed. Of their 50 lowest barriers, 37 stayed within 0.05 eV. The rest moved by a median of 24%, and three several-fold, mostly as the defect began in another form. At the full cutoff and with opposite finite differences, 12 hops' r²SCAN prefactors moved by 0.08 of a decade (root mean square; 20%), but the harmonic approximation itself wasn't tested. Converged again in cells eight times as large, in r²SCAN at the lower cutoff, 61 barriers moved by 0.10 eV (root mean square; 12% of their mean), and most where the defect rearranges the film widely. Nine more had saddles whose filled level lay over r²SCAN's conduction edge or within 0.3 eV of it, and at least four of those ionised. Even with their electrons kept at the defect, the nine fell by 25% on average (17% in HSE06 at those structures), and two by over 75%. ", "lab_check": "Nothing that this method gives for defects in this film has been checked against measurements. Against six measured amorphous oxides with Sn or Mg, HSE06's gaps were on average 31% too narrow, and HISS's and DD-PBE0's 12 and 15% off (root mean squares). What follows is of the same method in oxides of In, Ga and Zn alone. We found no measurement of single hops in a film, or of H⁻'s, so only H⁺'s long-range diffusion was tested. For H⁺ in crystalline In₂O₃, HSE06's diffusivity at 450 °C was 6 times the measured one, within our bar of 30 times, but its activation energy was 44% (0.21 eV) too high, which misses our bar of 25%. In amorphous InGaZnO₄, HSE06's diffusivity (a geometric mean of eight cells) was off from four measured ones by a factor of 12 (from the logarithms' root mean square), within the bar of 30, being about 12 times too low at 100 °C and 19 times too high at 400. Its activation energy was 54% (0.44 eV) over the slope through those four, which misses the bar of 25%, and the other methods' were 46 to 68% over. The search was widened after the first comparison, in which HSE06 had a factor of 14 and 61%. The four are from one study, by way of a later paper's figure, of films rich in H whose ratio we took to be 1:1:1, and don't lie on one line: deuterium's slope up to 200 °C is 0.89 eV, and H's from 300 °C is 1.29. In crystalline ZnO, where we set no bar as measured slopes disagree, HSE06's diffusivity at 300 °C was about 85 times two measured ones, which traps may lower. Models of films' anneals and transistors' drift that were built on like calculations have missed their tests against measurements.", "cell": {"atoms": "In19 Ga19 Sn19 O95", "side_Å": 12.44, "film's_density_g/cm³": 6.24}, "site": "cell 5, site 114, an O that was chosen at random, apart from its cell's others", "charges": [{"charge": "+1", "start": {"hydrogen_is": "a hydroxyl", "hydrogen": [{"nearest_O_Å": 0.981, "next_O_Å": 1.9, "between_those_O_Å": 2.82, "nearest_O's_metals": "Sn at 2.11 Å (6 O), In at 2.21 Å (5 O)", "Bader_charge_e": 0.62}]}, "search": "17 relaxations at neighbouring places, 58 NEBs and 71 saddles", "hops": [{"hop": "the proton moves to another O", "saddles_on_the_way": 5, "at_the_highest": "a rearrangement on the way", "H_moves_Å": [2.81], "film's_change": {"furthest_move": "Ga by 1.43 Å", "move_over_0.5_Å": "1 Ga, 3 O and 2 In", "bonds_broken": "1 In–O, 2 Ga–O and 2 Sn–O", "bonds_made": "2 In–O, 3 Ga–O and 3 Sn–O"}, "saddle": {"its_unstable_mode_moves_most": "Ga", "hydrogen": [{"nearest_O_Å": 0.997, "next_O_Å": 1.73, "between_those_O_Å": 2.5, "nearest_O's_metals": "Ga at 1.96 Å (5 O), Ga at 2.05 Å (5 O), Sn at 2.19 Å (6 O)", "Bader_charge_e": 0.6}], "moving_O's_metals": "Ga at 1.86 Å (4 O), Sn at 2.03 Å (6 O), Ga at 2.33 Å (5 O)", "atoms_within_3.5_Å_of_the_moving_O_xyz": "O 0.00 0.00 0.00; Ga -0.04 -1.58 -0.97; Sn -1.56 1.18 -0.54; Ga -0.47 0.36 2.25; O -1.99 1.26 1.48; In 1.20 1.96 -1.61; O -0.28 2.79 -0.26; O 2.05 -1.07 1.63; O -2.72 -0.51 -0.58; O 0.89 1.64 2.14; O -0.58 -2.78 0.30; O -0.62 1.28 -2.48; O 2.59 0.45 -1.44; O 1.71 -2.27 -1.20; Sn 2.97 -1.09 -0.16; O -1.00 -1.69 -2.51; O -0.81 -1.36 2.87; In 0.68 -2.63 1.99", "imaginary_wavenumber_cm⁻¹": 64}, "end": {"hydrogen_is": "a hydroxyl", "hydrogen": [{"nearest_O_Å": 0.974, "next_O_Å": 1.96, "between_those_O_Å": 2.57, "nearest_O's_metals": "Ga at 2.01 Å (5 O), Ga at 2.11 Å (5 O), Sn at 2.13 Å (6 O)", "Bader_charge_e": 0.6}]}, "end_over_the_start_eV": {"r²SCAN": 0.77, "HSE06": 0.91, "DD-PBE0": 0.93, "HISS": 1.15, "HSE06, relaxed": 0.89}, "barrier_eV": {"r²SCAN": 1.14, "HSE06": 1.26, "DD-PBE0": 1.29, "HISS": 1.52, "HSE06, relaxed": 1.25}, "barrier's_range_across_methods": {"eV": 0.38, "percent_of_their_mean": 29}, "repeats": [{"method": "Exact exchange with RPA correlation in our DFT code, on r²SCAN's orbitals, with a screening cutoff of 200 eV and at the same k-point and structures. The program warns of so coarse a mesh, but in one InGaZnO₄ cell a 2×2×2 one moved a level and two barriers by under 0.01 eV (about 1% of a barrier).", "barrier_eV": 1.27}], "zero-point_change_eV": -0.04, "rates": {"100 °C": {"prefactor_THz": 15.0, "log10_of_the_rate_per_second": {"r²SCAN": -2.3, "HSE06": -3.9, "DD-PBE0": -4.3, "HISS": -7.4, "HSE06, relaxed": -3.7}, "range_in_decades": 5.1, "H's_rate_over_D's": 1.0}, "250 °C": {"prefactor_THz": 12.0, "log10_of_the_rate_per_second": {"r²SCAN": 2.1, "HSE06": 0.9, "DD-PBE0": 0.6, "HISS": -1.6, "HSE06, relaxed": 1.0}, "range_in_decades": 3.7, "H's_rate_over_D's": 1.0}, "400 °C": {"prefactor_THz": 10.0, "log10_of_the_rate_per_second": {"r²SCAN": 4.5, "HSE06": 3.6, "DD-PBE0": 3.3, "HISS": 1.6, "HSE06, relaxed": 3.6}, "range_in_decades": 2.9, "H's_rate_over_D's": 1.0}}}, {"hop": "the proton moves to another O", "saddles_on_the_way": 3, "H_moves_Å": [2.84], "film's_change": {"furthest_move": "Ga by 1.45 Å", "move_over_0.5_Å": "1 Ga, 3 O and 1 In", "bonds_broken": "1 In–O, 2 Ga–O and 2 Sn–O", "bonds_made": "1 In–O, 2 Ga–O and 2 Sn–O"}, "saddle": {"its_unstable_mode_moves_most": "H", "hydrogen": [{"nearest_O_Å": 1.187, "next_O_Å": 1.29, "between_those_O_Å": 2.47, "nearest_O's_metals": "In at 2.02 Å (4 O), In at 2.14 Å (5 O)", "Bader_charge_e": 0.62}], "atoms_within_3.5_Å_of_the_moving_H_xyz": "H 0.00 0.00 0.00; O 0.54 0.73 0.76; O -0.60 -0.70 -0.90; In 1.95 1.50 -0.47; O -1.72 1.92 -0.39; In -1.04 1.90 1.58; Sn 0.58 -0.98 -2.59; O 2.14 0.18 -1.96; Ga -2.78 0.45 -0.72; In -1.82 -2.43 -0.47; O 2.98 -1.17 0.50; In 1.73 -2.00 1.95; O 1.54 -2.45 -1.65; O -3.20 -0.99 0.34", "imaginary_wavenumber_cm⁻¹": 806}, "end": {"hydrogen_is": "a hydroxyl", "hydrogen": [{"nearest_O_Å": 0.971, "next_O_Å": 2.27, "between_those_O_Å": 2.82, "nearest_O's_metals": "In at 2.07 Å (4 O), In at 2.23 Å (5 O), In at 2.50 Å (6 O)", "Bader_charge_e": 0.59}]}, "end_over_the_start_eV": {"r²SCAN": 1.03, "HSE06": 1.12, "DD-PBE0": 1.14, "HISS": 1.3, "HSE06, relaxed": 1.11}, "barrier_eV": {"r²SCAN": 1.2, "HSE06": 1.27, "DD-PBE0": 1.3, "HISS": 1.5, "HSE06, relaxed": 1.25}, "barrier's_range_across_methods": {"eV": 0.31, "percent_of_their_mean": 24}, "zero-point_change_eV": -0.16, "rates": {"100 °C": {"prefactor_THz": 1800.0, "log10_of_the_rate_per_second": {"r²SCAN": -0.9, "HSE06": -1.9, "DD-PBE0": -2.3, "HISS": -5.1, "HSE06, relaxed": -1.6}, "range_in_decades": 4.2, "H's_rate_over_D's": 3.1}, "250 °C": {"prefactor_THz": 550.0, "log10_of_the_rate_per_second": {"r²SCAN": 3.2, "HSE06": 2.5, "DD-PBE0": 2.2, "HISS": 0.3, "HSE06, relaxed": 2.7}, "range_in_decades": 3.0, "H's_rate_over_D's": 2.4}, "400 °C": {"prefactor_THz": 300.0, "log10_of_the_rate_per_second": {"r²SCAN": 5.5, "HSE06": 5.0, "DD-PBE0": 4.7, "HISS": 3.2, "HSE06, relaxed": 5.1}, "range_in_decades": 2.3, "H's_rate_over_D's": 2.1}}}, {"hop": "the proton moves to another O", "saddles_on_the_way": 3, "H_moves_Å": [3.48], "film's_change": {"furthest_move": "Ga by 1.68 Å", "move_over_0.5_Å": "1 Ga, 6 O and 2 In", "bonds_broken": "1 In–O, 3 Ga–O and 2 Sn–O", "bonds_made": "2 In–O, 4 Ga–O and 2 Sn–O"}, "saddle": {"its_unstable_mode_moves_most": "H", "hydrogen": [{"nearest_O_Å": 1.225, "next_O_Å": 1.26, "between_those_O_Å": 2.48, "nearest_O's_metals": "Ga at 1.90 Å (4 O), Sn at 2.07 Å (6 O)", "Bader_charge_e": 0.6}], "atoms_within_3.5_Å_of_the_moving_H_xyz": "H 0.00 0.00 0.00; O 0.04 1.22 0.06; O -0.15 -1.24 -0.10; In -1.98 -0.72 0.77; O 2.24 -0.16 -0.58; Sn 1.28 1.27 -1.60; Ga 1.64 -1.75 0.29; O -0.11 0.18 -2.65; Ga -1.47 2.34 0.35; O 1.51 -1.25 2.05; O -2.66 -0.26 -1.19; O -2.48 1.25 1.47; Ga -1.85 0.83 -2.42; O -1.31 -0.64 2.81; O -1.82 2.47 -1.49", "imaginary_wavenumber_cm⁻¹": 1068}, "end": {"hydrogen_is": "a hydroxyl", "hydrogen": [{"nearest_O_Å": 0.997, "next_O_Å": 1.62, "between_those_O_Å": 2.62, "nearest_O's_metals": "Ga at 1.97 Å (5 O), Ga at 2.12 Å (6 O), In at 2.13 Å (5 O)", "Bader_charge_e": 0.62}]}, "end_over_the_start_eV": {"r²SCAN": 0.71, "HSE06": 0.89, "DD-PBE0": 0.92, "HISS": 1.17, "HSE06, relaxed": 0.89}, "barrier_eV": {"r²SCAN": 1.56, "HSE06": 1.8, "DD-PBE0": 1.85, "HISS": 2.21, "HSE06, relaxed": 1.79}, "barrier's_range_across_methods": {"eV": 0.65, "percent_of_their_mean": 35}, "zero-point_change_eV": -0.19, "rates": {"100 °C": {"prefactor_THz": 13000.0, "log10_of_the_rate_per_second": {"r²SCAN": -4.9, "HSE06": -8.1, "DD-PBE0": -8.8, "HISS": -13.7, "HSE06, relaxed": -8.1}, "range_in_decades": 8.8, "H's_rate_over_D's": 5.5}, "250 °C": {"prefactor_THz": 2200.0, "log10_of_the_rate_per_second": {"r²SCAN": 0.4, "HSE06": -2.0, "DD-PBE0": -2.4, "HISS": -5.9, "HSE06, relaxed": -1.9}, "range_in_decades": 6.3, "H's_rate_over_D's": 3.2}, "400 °C": {"prefactor_THz": 940.0, "log10_of_the_rate_per_second": {"r²SCAN": 3.3, "HSE06": 1.5, "DD-PBE0": 1.2, "HISS": -1.5, "HSE06, relaxed": 1.6}, "range_in_decades": 4.9, "H's_rate_over_D's": 2.4}}}]}, {"charge": "−1", "start": {"hydrogen_is": "H on metal", "hydrogen": [{"nearest_O_Å": 2.536, "its_metals": "Sn at 1.81 Å (5 O)", "Bader_charge_e": -0.45}]}, "search": "22 relaxations at neighbouring places, 15 NEBs and 17 saddles", "ionising": "It can give electrons to the conduction band, as it becomes a hydroxyl. In r²SCAN the lowest such way found has its top 0.68 eV over the start. That is only an upper bound, and has no rate, since the band lies well over its true edge at this k-point.", "hops": [{"hop": "H moves among the metals", "saddles_on_the_way": 1, "H_moves_Å": [3.26], "film's_change": {"furthest_move": "O by 1.45 Å", "move_over_0.5_Å": "3 O, 1 Sn and 1 In", "bonds_broken": "2 In–O and 1 Ga–O", "bonds_made": "1 Sn–O"}, "saddle": {"its_unstable_mode_moves_most": "H", "hydrogen": [{"nearest_O_Å": 2.265, "its_metals": "Ga at 1.60 Å (3 O), In at 2.02 Å (5 O)", "Bader_charge_e": -0.41}], "atoms_within_3.5_Å_of_the_moving_H_xyz": "H 0.00 0.00 0.00; Ga -0.06 0.09 -1.59; In 0.87 1.68 0.72; O -0.70 1.06 1.87; O -1.60 -1.57 -0.35; O 0.71 1.81 -1.47; O 1.16 -1.27 -1.89; Sn -1.32 -1.95 1.60; O 2.85 1.14 0.51; In -0.25 -2.88 -1.31; O -0.08 -1.28 3.08; O -0.70 -0.03 -3.36; O -0.07 -3.34 0.79", "imaginary_wavenumber_cm⁻¹": 168}, "end": {"hydrogen_is": "H on metal", "hydrogen": [{"nearest_O_Å": 2.185, "its_metals": "Ga at 1.51 Å (3 O)", "Bader_charge_e": -0.28}]}, "end_over_the_start_eV": {"r²SCAN": 0.52, "HSE06": 0.51, "DD-PBE0": 0.51, "HISS": 0.46, "HSE06, relaxed": 0.54}, "barrier's_range_across_methods": {"eV": 0.03, "percent_of_their_mean": 3}, "repeats": [{"method": "Exact exchange with RPA correlation in our DFT code, on r²SCAN's orbitals, with a screening cutoff of 200 eV and at the same k-point and structures. The program warns of so coarse a mesh, but in one InGaZnO₄ cell a 2×2×2 one moved a level and two barriers by under 0.01 eV (about 1% of a barrier).", "barrier_eV": 0.97}], "zero-point_change_eV": 0.01, "rates": {"100 °C": {"prefactor_THz": 1.2, "log10_of_the_rate_per_second": {"r²SCAN": -0.6, "HSE06": -0.6, "DD-PBE0": -0.6, "HISS": -0.7, "HSE06, relaxed": -0.9}, "range_in_decades": 0.4, "H's_rate_over_D's": 0.9}, "250 °C": {"prefactor_THz": 1.5, "log10_of_the_rate_per_second": {"r²SCAN": 3.2, "HSE06": 3.1, "DD-PBE0": 3.1, "HISS": 3.0, "HSE06, relaxed": 2.9}, "range_in_decades": 0.3, "H's_rate_over_D's": 1.0}, "400 °C": {"prefactor_THz": 1.6, "log10_of_the_rate_per_second": {"r²SCAN": 5.2, "HSE06": 5.2, "DD-PBE0": 5.2, "HISS": 5.1, "HSE06, relaxed": 5.0}, "range_in_decades": 0.2, "H's_rate_over_D's": 1.0}}}, {"hop": "from H on metal to a hydroxyl", "saddles_on_the_way": 1, "H_moves_Å": [3.08], "film's_change": {"furthest_move": "O by 0.81 Å", "move_over_0.5_Å": "1 O", "bonds_broken": "1 In–O and 1 Sn–O"}, "saddle": {"its_unstable_mode_moves_most": "H", "hydrogen": [{"nearest_O_Å": 1.61, "its_metals": "Sn at 1.70 Å (5 O)", "Bader_charge_e": -0.12}], "atoms_within_3.5_Å_of_the_moving_H_xyz": "H 0.00 0.00 0.00; O -0.40 -1.31 -0.85; Sn -1.08 1.25 0.44; Sn 1.23 -2.19 -0.07; O -1.19 1.40 -1.81; In -0.09 -0.29 -2.62; O 2.15 -0.96 1.36; O -0.15 1.52 2.34; O -2.11 -0.54 1.77; O 2.53 -1.15 -1.26; Sn 1.66 0.48 2.77; O -0.07 -3.07 1.22; O 2.66 1.63 1.25; O -0.78 3.31 0.26; In 3.46 0.32 -0.11", "imaginary_wavenumber_cm⁻¹": 809}, "end": {"hydrogen_is": "a hydroxyl", "hydrogen": [{"nearest_O_Å": 0.972, "next_O_Å": 2.42, "between_those_O_Å": 3.29, "nearest_O's_metals": "Sn at 2.13 Å (6 O), In at 2.15 Å (5 O)", "Bader_charge_e": 0.54}], "trapped_electrons": {"of_the_highest_filled_level": "Sn with 5 O has 26% (and gains 0.93 e)"}}, "end_over_the_start_eV": {"r²SCAN": -0.12, "HSE06": -0.17, "DD-PBE0": -0.14, "HISS": 0.01, "HSE06, relaxed": -0.17}, "barrier_eV": {"HSE06": 0.99, "DD-PBE0": 1.01, "HISS": 1.12, "HSE06, relaxed": 0.99}, "barrier's_range_across_methods": {"eV": 0.16, "percent_of_their_mean": 16}, "zero-point_change_eV": -0.05, "rates": {"100 °C": {"prefactor_THz": 130.0, "log10_of_the_rate_per_second": {"HSE06": 0.8, "DD-PBE0": 0.4, "HISS": -1.1, "HSE06, relaxed": 0.7}, "range_in_decades": 1.8, "H's_rate_over_D's": 1.7}, "250 °C": {"prefactor_THz": 92.0, "log10_of_the_rate_per_second": {"HSE06": 4.5, "DD-PBE0": 4.2, "HISS": 3.1, "HSE06, relaxed": 4.4}, "range_in_decades": 1.3, "H's_rate_over_D's": 1.5}, "400 °C": {"prefactor_THz": 82.0, "log10_of_the_rate_per_second": {"HSE06": 6.5, "DD-PBE0": 6.3, "HISS": 5.5, "HSE06, relaxed": 6.5}, "range_in_decades": 1.0, "H's_rate_over_D's": 1.4}}, "notes": ["At the saddle, in r²SCAN, the highest filled level lies over the conduction edge or within 0.3 eV of it, so in a larger cell the band may take its electrons.", "At the end, in r²SCAN and HSE06, the highest filled level lies over the conduction edge or within 0.3 eV of it, so in a larger cell the band may take its electrons."]}]}], "note_on_the_runs": "A run of rough relaxations has up to four, with the time of all and the steps of the longest.", "run_times": ["rough r²SCAN relaxations of a search, in our DFT code, 11 runs (153 atoms): 230 to 1,182 s each on 4 vCPUs (AMD EPYC, AMD EPYC 9755, Intel Xeon).", "rough r²SCAN bands, with their saddles and descents, in our DFT code, 73 runs (153 atoms): 166 to 5,691 s each on 4 vCPUs (AMD EPYC, AMD EPYC 9755, Intel Xeon).", "r²SCAN saddle search and single point, in our DFT code, 6 runs (153 atoms): 345 to 744 s each on 8 vCPUs (Intel Xeon).", "single points in HSE06, DD-PBE0, HISS, with the search for lower states, in our DFT code, 10 runs (153 atoms): 37 to 93 s each on one H100.", "HSE06 saddle search and single point, in our DFT code, 5 runs (153 atoms): 30 to 43 s each on one H100.", "r²SCAN relaxation and single point, in our DFT code, 5 runs (153 atoms): 293 to 598 s each on 8 vCPUs (Intel Xeon).", "HSE06 relaxation and single point, in our DFT code, 5 runs (153 atoms): 23 to 34 s each on one H100.", "the whole cell's rough r²SCAN force constants, by finite differences, in our DFT code, 8 runs (153 atoms): 146 to 208 s each on one H100.", "single point with r²SCAN, then the RPA, in our DFT code, 4 runs (153 atoms): 71 to 72 s each on one H100.", "single points in r²SCAN, HSE06, DD-PBE0, HISS, with the search for lower states, in our DFT code, 2 runs (153 atoms): 38 to 61 s each on one H100."]}